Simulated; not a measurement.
{"formula": "InSiSe3", "space_group": "P-31m", "property": "infrared spectrum", "method": {"name": "r²SCAN+rVV10, from the harmonic vibrations at Γ and the Born charges, with the response to a field in r²SCAN", "program": "dft", "known_error": "In our tests of r²SCAN on 200 measured infrared and Raman lines of 41 crystals, half of the frequencies were within 1.6% and nine in ten within 7%, soft ones worst, but no intensity was compared with a measurement."}, "notes": ["By symmetry, the optical modes are 3A1g + 5Eg, seen in Raman spectra alone; 3A2u + 4Eu, seen in infrared spectra alone; and A1u + 2A2g, seen in neither.", "The lines are at their harmonic, transverse frequencies. Stability away from Γ wasn't calculated. Only some are described one by one, mostly the strongest. Intensities are areas, averaged over directions and for a mole of the formula as it's written. A relative one has the largest as 100, and is null where symmetry forbids the line. Brackets give the direction of the field that is absorbed. Only the main shares of the kinetic energy are given. A line with no motion named may still stretch bonds.", "The remaining notes are on the crystal's structure and ground state.", "The gap in r²SCAN+rVV10 is typically 20 to 30% too narrow, by our tests."], "values": {"infrared_active_lines": 7, "strongest_line_cm-1": 416, "its_intensity_km_per_mol": 629, "total_intensity_km_per_mol": 1215, "highest_polar_longitudinal_frequency_cm-1": 434, "lines": [{"frequency_cm-1": 50, "symmetry": "A2g", "relative_intensity": null, "raman_active": false, "kinetic_energy": "In 63%, Se 37%"}, {"frequency_cm-1": 100, "symmetry": "Eu (⊥ c)", "relative_intensity": 25, "raman_active": false, "kinetic_energy": "Se 49%, In 44%"}, {"frequency_cm-1": 129, "symmetry": "Eu (⊥ c)", "relative_intensity": 45, "raman_active": false, "kinetic_energy": "Se 79%, In 21%", "motion": "bends Si₂Se₆ groups"}, {"frequency_cm-1": 154, "symmetry": "Eu (⊥ c)", "relative_intensity": 13, "raman_active": false, "kinetic_energy": "Se 91%", "motion": "bends Si₂Se₆ groups"}, {"frequency_cm-1": 200, "symmetry": "A2u (∥ c)", "relative_intensity": 7, "raman_active": false, "kinetic_energy": "Se 64%, In 35%", "motion": "stretches In–Se"}, {"frequency_cm-1": 300, "symmetry": "A2u (∥ c)", "relative_intensity": 4, "raman_active": false, "kinetic_energy": "Si 57%, Se 38%", "motion": "stretches Si–Se symmetrically"}, {"frequency_cm-1": 416, "symmetry": "Eu (⊥ c)", "relative_intensity": 100, "raman_active": false, "kinetic_energy": "Si 82%, Se 18%", "motion": "stretches Si–Se antisymmetrically"}, {"frequency_cm-1": 544, "symmetry": "A1g", "relative_intensity": null, "raman_active": true, "kinetic_energy": "Si 98%", "motion": "stretches Si–Si"}], "all_absorbing_lines_cm-1": [100, 111, 129, 154, 200, 300, 416], "their_relative_intensities": [25, 0, 45, 13, 7, 4, 100]}, "structure": {"cell": {"a": 6.519, "c": 6.788}, "sites": [["In", "2c", "1/3", "2/3", 0], ["Si", "2e", 0, 0, 0.1677], ["Se", "6k", 0.3361, 0, 0.2608]], "relaxed_in": "r²SCAN+rVV10", "starting_structure": "a calculated one, made by putting other elements into a structure from the Materials Project or the Crystallography Open Database and relaxing it with the learned potential PET-OMat"}, "ground_state": {"method": "r²SCAN+rVV10", "program": "dft", "energy_above_hull_meV_per_atom": 0, "magnetic_order": "none"}, "notes_on_the_results": {"notes": ["The Born charges, as means over directions and each element's atoms, are 3.43 for In, 1.89 for Si and −1.77 for Se."]}, "run_times": {"this_property": ["r²SCAN+rVV10 finite-difference Γ-point phonons with their ground state (10 atoms, 4×4×4 k-mesh): 2.5 min on 16 vCPUs (AMD EPYC).", "r²SCAN DFPT permittivity and Born charges with their ground state (10 atoms, 4×4×4 k-mesh, 6×6×6 k-mesh for the field's response in a reduced basis): 80 s on 16 vCPUs (AMD EPYC).", "Together these used 62 vCPU-minutes."]}}